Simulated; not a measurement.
{"formula": "Co3In4", "space_group": "R-3m", "property": "magnetic moments under pressure", "method": {"name": "r²SCAN, from cells of slightly less and more volume with the shape and atoms relaxed, at 0 K", "program": "dft", "known_error": "In our tests of r²SCAN on three strongly magnetic metals, the net moment's fall with pressure was within 12% of the measured one in two of them, but three times too small in YFe₂, and in 29 crystals whose d ln m/d ln V was 1 or more, another meta-GGA found no magnetic order in half, and typically differed by a factor of two in the rest."}, "notes": ["The remaining notes are on the crystal's structure and ground state.", "r²SCAN puts the magnetic metals Cr, Fe and Co too low in energy beside many of their compounds, so one that has been made can seem unstable, most of all where that element is among its competing phases.", "r²SCAN can give a metal moments that are too large, or that the real one lacks, and can choose the wrong order."], "caution": "Some of these results are doubtful; see the notes after them.", "values": {"log_moment_slope_with_log_volume": null, "hydrostatic_bulk_modulus_GPa": 81.4}, "structure": {"cell": {"a": 4.408, "c": 21.361}, "sites": [["Co", "3a", 0, 0, 0], ["Co", "6c", 0, 0, 0.2528], ["In", "6c", 0, 0, 0.1274], ["In", "6c", 0, 0, 0.3774]], "relaxed_in": "r²SCAN", "starting_structure": "a guess, made by putting other elements into a known structure and scaling its cell"}, "ground_state": {"method": "r²SCAN", "program": "dft", "energy_above_hull_meV_per_atom": 146, "magnetic_order": "antiferromagnetic"}, "notes_on_the_results": {"notes": ["With 2% less and more volume (steps of 0.02 in ln V), and the shape and atoms relaxed, in the same magnetic order, the pressure changes by +1.90 and −1.35 GPa, which is a bulk modulus of 81.4 GPa. Each 1% of volume changes a by 0.35% and c by 0.30%.", "The integral of the spin density's size, which is 0.61 μB per atom, changes by −5.46% when squeezed and by +9.16% when stretched. Those make no single slope, as where the spin state changes. The squeezed side alone gives a d ln m/d ln V of 2.73 and the stretched side 4.58, and neither counts as a result.", "The remaining notes are on the crystal's structure and ground state.", "In its magnetic order, a distortion strains the crystal by up to 0.6% and shifts atoms by up to 0.02 Å, which is averaged out in the structure that is given."]}, "run_times": {"this_property": ["r²SCAN relaxation in a fixed cell, 9 runs (14 atoms, 384 k-points, spin-polarised): from 53 s (3 steps) to 1.7 min (5 steps) on 16 vCPUs (AMD EPYC), summing to 11 min."]}}